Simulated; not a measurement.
{"formula": "Ce2BiO2", "space_group": "I4/mmm", "property": "a calculation that gave no result", "of": {"calculation": "small strains"}, "method": {"name": "small strains, for the crystal as relaxed in r²SCAN", "program": "The DFT code for the ground state"}, "notes": ["The remaining notes are on the crystal's structure and ground state.", "r²SCAN leaves the 4f electron of trivalent Ce at the Fermi level, which can make an insulator a metal. A partly filled 4f shell has several states in r²SCAN, and a calculation can end in one that is up to 0.1 eV per atom above the lowest.", "Without a U, r²SCAN can turn an insulating oxide or halide with moments into a metal.", "r²SCAN can give a metal moments that are too large, or that the real one lacks, and can choose the wrong order."], "caution": "The crystal's structure or ground state is in some doubt; see the notes after the results.", "structure": {"cell": {"a": 4.021, "c": 13.542}, "sites": [["Ce", "4e", 0, 0, 0.3388], ["Bi", "2a", 0, 0, 0], ["O", "4d", 0, 0.5, 0.25]], "relaxed_in": "r²SCAN", "starting_structure": "a measured one from the Crystallography Open Database"}, "ground_state": {"method": "r²SCAN", "program": "dft", "energy_above_hull_meV_per_atom": 0, "magnetic_order": "ferromagnetic", "kind_of_order_is_decided_in_this_method": false}, "notes_on_the_results": {"notes": ["A strained cell's electrons did not reach self-consistency.", "The remaining notes are on the crystal's structure and ground state.", "The magnetic order is undecided, since an order that lay near or below parallel spins in rougher runs has no final run on this structure.", "A distortion to a lower symmetry strains the crystal by up to 0.6% and shifts atoms by up to 0.03 Å, which is averaged out in the structure that is given."]}, "run_times": {"this_calculation": ["r²SCAN relaxation in a fixed cell for the elastic constants, 4 runs (10 atoms, 1,372 k-points, spin-polarised, 5 steps): 14 to 15 min each on 16 vCPUs (AMD EPYC), summing to 57 min.", "r²SCAN relaxation in a fixed cell for the elastic constants, with its SCF unconverged, 7 runs (10 atoms, 1,372 k-points, spin-polarised): 17 to 39 min each on 16 vCPUs (AMD EPYC), summing to 3.1 h.", "Together these used 65 vCPU-hours."]}}